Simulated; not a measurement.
{"formula": "Cd5TeS4", "space_group": "I-4m2", "property": "surface energy and band edges", "of": {"face": "(1 0 0)", "termination": "Cd5TeS4, with Cd5TeS4 at 2.13 Å beneath it as cut"}, "method": {"name": "r²SCAN+rVV10 on a slab, with HSE06 for the band edges that are marked so", "program": "dft", "known_error": "In our tests on ten faces, ionisation energies were on average 0.4 eV off in HSE06 and 0.8 in r²SCAN, and up to 1.1 and 1.7 too low (MgO), and seven faces' affinities 0.3 and 0.4 eV off on average, and up to 0.9 and 1.2; the surface energy is untested."}, "notes": ["The band edges are the crystal's own, and leave out the face's states in the gap.", "The cut breaks 6.4 Cd–S (2.54 to 2.55 Å) and 1.6 Cd–Te (2.78 Å) bonds per nm², for the two new faces together.", "The slab is bare and stoichiometric. A learned potential (PET-OMat) chose its cut and starting positions, from which r²SCAN+rVV10 relaxed it, with its middle held. A reconstruction may have been missed.", "The remaining notes are on the crystal's structure and ground state.", "Without spin–orbit coupling, a narrow gap in r²SCAN+rVV10 of a compound of Sb, Te, Hg or Tl can be too wide as well as too narrow.", "With spin–orbit coupling a gap in r²SCAN+rVV10 is usually too narrow, so it needn't be nearer the real one than the gap without."], "caution": "The crystal's structure or ground state is in some doubt; see the notes after the results.", "values": {"surface_energy_J_per_m2": 0.5, "ionisation_energy_eV": 5.68, "electron_affinity_eV": 4.77, "ionisation_energy_hse06_eV": 5.91, "electron_affinity_hse06_eV": 4.52, "gap_at_face_eV": 0.73, "filled_surface_states_above_valence_top_eV": 0.17, "tensile_surface_stress_averaged_over_directions_N_per_m": 0.2, "outer_atoms_move_out_from_slab_middle_A": {"S": {"least": 0.03, "greatest": 0.14}, "Cd": {"least": -0.59, "greatest": -0.27}, "Te": 0.51}}, "structure": {"cell": {"a": 4.256, "c": 29.538}, "sites": [["Cd", "2a", 0, 0, 0], ["Cd", "4e", 0, 0, 0.1896], ["Cd", "4e", 0, 0, 0.4056], ["Te", "2c", 0, 0.5, 0.25], ["S", "4f", 0, 0.5, 0.0472], ["S", "4f", 0, 0.5, 0.6418]], "relaxed_in": "r²SCAN+rVV10", "starting_structure": "a calculated one from the Materials Project", "slab": {"atoms": 80, "thickness_A": 17.0, "surface_cell": {"a": 4.26, "b": 29.54, "gamma": 90.0}}}, "ground_state": {"method": "r²SCAN+rVV10", "program": "dft", "energy_above_hull_meV_per_atom": 23, "magnetic_order": "none"}, "notes_on_the_results": {"notes": ["The values leave out spin–orbit coupling, which takes the crystal's gap from 0.90 to 0.75 eV, and can move both band edges.", "The remaining notes are on the crystal's structure and ground state.", "Learned potentials relaxed some other structures of this formula and put them higher, and DFT didn't calculate them, so one may still be lower."]}, "run_times": {"this_property": ["The learned potential PET-OMat, first guess at the structure, which DFT may not use (10 atoms): 12 s on 4 vCPUs (AMD EPYC).", "The learned potential PET-OMat, screening and relaxations of candidate slabs, 4 runs (at most 128 atoms): from 34 s (1 face) to 8.9 min (14 faces) on 16 vCPUs, summing to 11 min.", "r²SCAN+rVV10 relaxation in a fixed cell, 5 runs (cell with vacuum): from 32 s (20 atoms, 16 k-points, 4 steps) to 3.6 min (80 atoms, 8 k-points, 5 steps) on 16 vCPUs, summing to 8.9 min.", "r²SCAN+rVV10 relaxation in a fixed cell (50 atoms, 6 k-points, cell with vacuum, 5 steps): 3.5 min on 4 vCPUs (Intel Xeon 6975P-C).", "r²SCAN+rVV10 single point, 9 runs: from 22 s (20 atoms, 9 k-points, cell with vacuum) to 4.8 min (50 atoms, 10 k-points, cell with vacuum) on 4 vCPUs, summing to 15 min.", "r²SCAN+rVV10 single point, 11 runs: from 25 s (50 atoms, 3 k-points, cell with vacuum) to 3.3 min (50 atoms, 52 k-points, cell with vacuum) on 16 vCPUs (AMD EPYC), summing to 15 min.", "r²SCAN+rVV10 single point with band energies, 3 runs (cell with vacuum): from 82 s (40 atoms, 25 k-points, bands at 20 k-points) to 4.8 min (80 atoms, 7 k-points, bands at 15 k-points) on 16 vCPUs (AMD EPYC), summing to 11 min.", "r²SCAN+rVV10 single point with band energies (10 atoms, 81 k-points, bands at 1 k-point): 15 s on 4 vCPUs (AMD EPYC).", "HSE06 single point with band energies (10 atoms, 81 k-points, bands at 1 k-point): 49 s on 16 vCPUs (AMD EPYC).", "HSE06 single point (50 atoms, 3 k-points, cell with vacuum): 46 min on 32 vCPUs (AMD EPYC).", "HSE06 single point, 2 runs (cell with vacuum): 7.8 min (20 atoms, 9 k-points) and 88 min (50 atoms, 4 k-points) on 16 vCPUs (AMD EPYC).", "Together these used 64 vCPU-hours.", "These runs were for 5 cuts of its faces together."]}}